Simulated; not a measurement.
{"formula": "CdPdF6", "space_group": "R-3", "property": "point defect", "of": {"defect": "interstitial H"}, "method": {"name": "HSE06 supercell at one k-point, with the atoms held where r²SCAN left them after a search in PBEsol, and corrected for its size", "program": "VASP 6.6.1, with our DFT code for the band gap and the permittivities, and pydefect 0.10.1 for the correction"}, "notes": ["Charges from +1 to −1 were calculated, in a supercell of 64 atoms whose images lie 10.2 Å apart. There, at one mean-value k-point, away from Γ, VASP relaxed twelve defect structures with PBEsol, and then, with r²SCAN, the best at each charge that the defect held. A relaxation stops, often at its first step in the second functional, once it is predicted to gain under 4 meV more in the first or 8 meV in the second, and that gain is counted. One that runs out of steps may have up to 50 meV left. The size correction (after Kumagai and Oba) uses a static permittivity of 5.4 to 6.2 by axis.", "Each charge's spin was chosen at a k-point that splits degenerate levels, and in PBEsol unless another came close there, so a higher one may be the true one. Only its likeliest places were calculated, so a lower one may have been missed. Only the nearest neighbours are listed, so longer bonds may be left out.", "The remaining notes are on the crystal's structure and ground state.", "In our tests on compounds of Rh, Ir, Pd, Pt or Au with oxygen or a halogen, the gap in r²SCAN was typically 30 to 50% narrower than HSE06's, which may itself be too wide."], "caution": "Some of these results are doubtful; see the notes after them.", "values": {"host_band_gap_eV": 4.08, "stable_charges": [1, 0, -1], "transition_levels": [{"charges": "+1/0", "above_valence_band_eV": 2.28, "below_conduction_band_eV": 1.8}, {"charges": "0/-1", "above_valence_band_eV": 3.22, "below_conduction_band_eV": 0.86}]}, "structure": {"cell": {"a": 5.085, "c": 14.476}, "sites": [["Cd", "3a", 0, 0, 0], ["Pd", "3b", 0, 0, 0.5], ["F", "18f", 0.0217, 0.3673, 0.0892]], "relaxed_in": "r²SCAN", "starting_structure": "a calculated one from the Materials Project"}, "ground_state": {"method": "r²SCAN", "program": "our DFT code", "energy_above_hull_meV_per_atom": 0, "magnetic_order": "none"}, "notes_on_the_results": {"notes": ["VASP then ran HSE06 on three of the defect's structures and on the perfect cell, with the atoms held. Those are the states that were stable in r²SCAN or might become so, and the hybrid hasn't tested any other charge. The valence-band top is the perfect cell's highest level, moved by r²SCAN's step from its k-point to the true top, and the gap of 4.1 eV is HSE06's by our DFT code.", "As the Fermi level rises through the gap, the defect's charge goes from +1 to 0, then −1. (+1/0) lies 2.28 eV above the valence-band top and 1.80 eV below the conduction-band bottom. (0/−1) lies 3.22 eV above the valence-band top and 0.86 eV below the conduction-band bottom.", "Counting from the valence-band top, the study from r²SCAN's energies, in the same gap, has (+1/0) at 2.45 eV; (0/−1) at 3.39 eV.", "At a charge of +1, it has 2 F at 1.15 Å. At a charge of 0, with one unpaired electron and 74% of the atoms' spin on one Pd, it has 1 F at 1.00 Å. At a charge of −1, with two unpaired electrons and 73% of the atoms' spin on two Pd, it has 2 F at 1.10 to 1.20 Å.", "In the study in r²SCAN, the last electron at a charge of −1 is bound hardly more deeply, if at all, than one that traps itself in the perfect crystal, which gains 0.93 eV with its self-interaction avoided. So it may belong or pass to the host, and that charge may not be stable. In such a compound of Pd, HSE06's gap may be too wide as well as too narrow, and the levels' depths err with it."], "on_the_method": {"known_error": "This sort of defect wasn't checked systematically, but donors' levels deeper than 0.1 eV were 0.3 eV from measured ones on average, and anion vacancies' 0.5 eV."}}, "run_times": {"this_property": ["Our DFT code, r²SCAN single point (8 atoms, 98 k-points): 5 s on 4 vCPUs (Intel Xeon).", "Our DFT code, HSE06 single point with band energies (8 atoms, 98 k-points, bands at 1 k-point): 40 s on 16 vCPUs (Intel Xeon).", "Our DFT code, r²SCAN single point with band energies (8 atoms, 196 k-points, bands at 4 k-points): 10 s on 4 vCPUs (Intel Xeon).", "Our DFT code, r²SCAN DFPT Γ-point phonons, permittivity and Born charges with their ground state (8 atoms, 162 k-points, further k-points of its own for the field's response): 20 s on 16 vCPUs (Intel Xeon).", "pydefect, finite-size charge corrections, 14 runs: 1 to 4 s each on 4 vCPUs, summing to 29 s.", "Its runs, timed or not, include those on the perfect crystal, and the semilocal search for the defect's structures."]}}